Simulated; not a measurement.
{"formula": "Ti2GeSi3", "space_group": "C222_1", "property": "barrier to an atom's migration", "of": {"atom": "Si", "mechanism": "vacancy", "path": "the easiest"}, "method": {"name": "r²SCAN in a supercell, on paths from nudged elastic bands in the learned potential PET-MAD", "program": "The DFT code, with UPET 0.3.1 and ASE 3.30 for the paths", "known_error": "For vacancies in eight pure metals in our tests, plain r²SCAN missed measured barriers by 0.12 eV on average."}, "notes": ["The barrier is the least energy, above the lowest form of one isolated vacancy, at which the hops that were found join into an endless path. The energy to make the vacancy, its binding to other defects, and zero-point motion are left out.", "The supercell has 48 atoms and repeats every 9.6 Å, with the crystal's lattice held. The vacancy is neutral, since the crystal is a metal.", "The potential's own values and the size corrections come from structures that the learned potential PET-MAD relaxed and DFT didn't. The potential was trained on r²SCAN.", "Only hops between Si's own sites were tried, though in an alloy a path through another element's may be lower.", "Each energy has its own size correction, for the strain between the defect and its periodic copies, which the potential finds in a cell of 288 atoms.", "An element's sites are numbered in the order in which the structure lists them.", "Fixed settings of the search for hops, unless a run says otherwise: BFGS relaxes the defect's forms to 0.015 eV/Å or for 150 steps, whichever comes first. A band starts with 5 to 9 images between its ends, and has springs of 1 eV/Å² and the improved tangent. FIRE moves it to 0.3 eV/Å or for 25 steps, and then, with its top image climbing and looser limits for the others, to 0.04 eV/Å or for 80 steps. A band that passes a resting place is split there. A top image that hasn't settled is then moved on its own, by BFGS. A hop is given up if its ends relax to other places, if over 0.12 eV/Å is left on its top image, or if an atom jumps over 2.2 Å between images. In a larger cell BFGS relaxes each form and saddle to 0.01 eV/Å or for 110 steps, with a saddle kept from moving along its band. Any band still running 120 minutes into the search is stopped, and so is any relaxation at 180 minutes.", "Fixed settings of DFT's correction of a hop: it takes up to 10 quasi-Newton steps, which start from the potential's force constants and move no atom over 0.2 Å. They end once the next is predicted to change the energy by under 0.02 eV, or 0.06 after the last that is allowed, and that change is added. A saddle whose first forces reach 0.15 eV/Å (rms) is also tested by a step off it, if any step is left."], "caution": "Some of these results are doubtful; see the notes after them.", "structure": {"cell": {"a": 4.843, "b": 8.335, "c": 8.581}, "sites": [["Ti", "4a", 0.2472, 0, 0], ["Ti", "4b", 0, 0.751, 0.25], ["Ge", "4b", 0, 0.4146, 0.25], ["Si", "4b", 0, 0.0873, 0.25], ["Si", "8c", 0.244, 0.1638, 0.4968]], "relaxed_in": "r²SCAN", "starting_structure": "an ordered model of a disordered alloy, made by putting other elements into a structure from the Materials Project or the Crystallography Open Database and relaxing it with the learned potential PET-OMat"}, "values": {"barrier_eV": 0.57, "path_crosses_the_crystal": "along a", "hops_calculated_in_DFT": [{"between": "Si2 and Si2", "length_Å": 2.82, "saddle_above_the_lowest_form_eV": 0.57}], "neighbours_of_the_moving_atom": {"at_the_limiting_saddle": "1 Ge at 2.37 Å, 1 Si at 2.40 Å and 4 Ti at 2.51 to 2.79 Å", "nearest_other_atom_there": "Ti at 3.18 Å", "nearest_Ge_there_had_they_not_moved": "2.22 Å", "nearest_Ge_when_it_is_on_its_lattice_site": "1 at 2.59 Å"}, "size_correction_in_the_barrier_eV": -0.01, "by_the_learned_potential_alone": {"barrier_eV": 0.46, "energies_along_the_limiting_hop_without_size_correction_eV": [0.16, 0.29, 0.37, 0.46, 0.47, 0.36, 0.17], "limiting_hop_bows_by_Å": 0.4}}, "ground_state": {"method": "r²SCAN", "program": "dft", "energy_above_hull_meV_per_atom": 65, "magnetic_order": "none"}, "notes_on_the_results": {"notes": ["As the potential relaxes it, without DFT, the vacancy is lowest at Si1. It is 0.16 eV higher at Si2.", "On the potential's vacancy and saddle, r²SCAN found forces of 0.12 eV/Å (rms). Relaxing them in r²SCAN moved atoms by up to 0.20 Å. That took 1 step for the vacancy and 1 step for the saddle.", "By the potential alone, on structures that it relaxed and with its size corrections, joining hops into one network in the ab plane takes 0.07 eV more than its own easiest path.", "Joining hops into one network in all three directions takes 0.78 eV, by a calculation that rests partly on structures which only the potential relaxed.", "In the supercell the potential has 0.47 eV for the saddle that limits its own easiest path, and on the same structures, with no atom moved, a second potential, PET-OMat, has 0.56 eV.", "The search follows a limited number of forms and hops, and can miss a lower path. Of 5 candidate hops, 3 were followed to a saddle."]}, "run_times": {"this_property": ["The learned potential PET-MAD, relaxations and nudged elastic bands for a vacancy's hops (47 atoms, at least 3 paths, minima and saddles relaxed again with 287 atoms): 59 s on 16 vCPUs (Intel Xeon).", "The learned potential PET-MAD, finite-difference Hessian to precondition DFT's steps, 2 runs (47 atoms): 43 to 46 s each on 4 vCPUs (AMD EPYC).", "r²SCAN single point, 4 runs (47 atoms, 105 k-points): 62 to 89 s each on 16 vCPUs (AMD EPYC), summing to 5.3 min.", "Together these used 1.8 vCPU-hours."]}}